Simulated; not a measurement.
{"formula": "Mn3Pt", "space_group": "Pmmn", "property": "magnetic ground state among collinear orders", "method": {"name": "r²SCAN", "program": "dft", "known_error": "On metals of V to Ni other than oxides and halides in our tests, it told rightly whether a magnet has a net moment or is an antiferromagnet in 82 of 96, made strong magnets' net moments 14% too large on average, and gave moments to 13 of 22 that have no magnetic order. Its competing phases and elements may have used any of our builds. Put on one zero, their energies agreed within 0.13 meV per atom in nine of ten, but about one magnetic run in fifty ended in another state."}, "notes": ["The moments are spins alone, and a site's is that within a sphere whose radius is about 0.4 of its atom's shortest bond.", "A label such as Mn1 counts that element's sites, in the structure's order.", "The values with spin–orbit coupling rest on a further run, with no atom moved and the spins started along c. All the others leave it out.", "Plain r²SCAN's moments in the antiferromagnetic metals that we tested were about right where the measured ones are large, but 1 to 2 μB too high where those are about 2 μB or less. Plain r²SCAN also gives moments, small or large, to many metals that have no magnetic order.", "r²SCAN's large moments on Mn made several metals' volumes over 5% too large in our tests."], "caution": "Some of these results are doubtful; see the notes after them.", "values": {"magnetic_order": "antiferromagnetic", "kind_of_order_is_decided_in_this_method": true, "net_moment_μB_per_formula_unit": 0.0, "site_moments_μB": {"Mn1": [3.79, -3.79], "Mn2": [3.91, -3.91], "Pt": [0.15, -0.15]}, "with_spin_orbit": {"sizes_of_spin_moments_μB": {"Mn": {"from": 3.79, "to": 3.9}, "Pt": 0.15}}, "without_it_on_the_same_k_points": {"sizes_of_spin_moments_μB": {"Mn": {"from": 3.79, "to": 3.9}, "Pt": 0.15}}, "list_of_orders": [{"order": "the ground state's order (spins opposed in all of the Mn1–Mn2 pairs at 2.69 Å, all of the Mn2–Mn2 pairs at 2.69 Å and all of the Mn1–Mn2 pairs at 2.75 Å)", "energy_meV_per_magnetic_atom": -380}, {"order": "spins opposed in all of the Mn1–Mn2 pairs at 2.69 Å, none of the Mn2–Mn2 pairs at 2.69 Å and none of the Mn1–Mn2 pairs at 2.75 Å", "energy_meV_per_magnetic_atom": -320}, {"order": "spins opposed in half of the Mn1–Mn2 pairs at 2.69 Å, half of the Mn2–Mn2 pairs at 2.69 Å and all of the Mn1–Mn2 pairs at 2.75 Å", "energy_meV_per_magnetic_atom": -317}, {"order": "parallel spins", "energy_meV_per_magnetic_atom": 0}]}, "structure": {"origin_choice": 2, "cell": {"a": 3.805, "b": 7.62, "c": 4.027}, "sites": [["Mn", "2a", 0.25, 0.25, 0.2276], ["Mn", "4e", 0.25, 0.5012, 0.7369], ["Pt", "2b", 0.25, 0.75, 0.2546]], "relaxed_in": "r²SCAN", "starting_structure": "a calculated one from the Alexandria database"}, "ground_state": {"method": "r²SCAN", "program": "dft", "energy_above_hull_meV_per_atom": 0}, "notes_on_the_results": {"notes": ["By their coarse meshes of k-points, the list's energies can be several meV off.", "The crystal's relaxation moved far from the starting structure.", "Spins are opposed in all of the Mn1–Mn2 pairs at 2.69 Å and in all of the Mn2–Mn2 pairs at 2.69 Å.", "This is the lowest state found from 34 collinear starts. The list's distances and energies, per Mn, are from rougher runs with fewer k-points, on one structure close to the final one. With the two compared states relaxed and with the full k-points, this state lies 223 meV per Mn below parallel spins. The list leaves out further states, from −300 up."]}}